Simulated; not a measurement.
{"title": "Ligand's substitution by a radical, on hydroxylated monoclinic ZrO₂(-111), with 4.5 bridging OH per nm²: first Zr(NEtMe)₄ binds at O–H and loses NEtMe as HNEtMe; and in this step the radical OH replaces the grafted group's NEtMe, which leaves as a radical", "sort": "ligand's substitution by a radical", "process": "Steps of this sort occur in a plasma's half-cycle of atomic layer deposition. These molecules and this surface are one of many combinations that were calculated for comparison, and need not be a working process.", "equation": "O–Zr(NEtMe)₃* + OH → O–Zr(NEtMe)₂(OH)* + NEtMe", "notation": "A star marks what is bound to the surface. The atoms before a grafted atom count the surface's hydrogens that its ligands have taken, and it may be bonded to more. NEtMe is ethylmethylamido.", "surface": "hydroxylated monoclinic ZrO₂(-111), with 4.5 bridging OH per nm², carrying the product of O–H* + Zr(NEtMe)₄ → O–Zr(NEtMe)₃* + HNEtMe. Its Zr atom is bonded to two O of the face's own", "molecules": ["Zr(NEtMe)₄, tetrakis(ethylmethylamido)zirconium (TEMAZ)", "OH, hydroxyl radical"], "series": [{"series": "on several surfaces: first Zr(NEtMe)₄ binds at X–H and loses NEtMe as HNEtMe; and in this step the radical OH replaces the grafted group's NEtMe, which leaves as a radical", "what_changes": "the surface", "here": "hydroxylated monoclinic ZrO₂(-111), with 4.5 bridging OH per nm²"}, {"series": "on hydroxylated monoclinic ZrO₂(-111), with 4.5 bridging OH per nm²: first ZrL₄ binds at O–H and loses L as HL; and in this step the radical OH replaces the grafted group's L, which leaves as a radical", "what_changes": "the ligand L", "here": "NEtMe"}, {"series": "on hydroxylated monoclinic ZrO₂(-111), with 4.5 bridging OH per nm²: first Zr(NEtMe)₄ binds at O–H and loses NEtMe as HNEtMe; and in this step the radical R replaces the grafted group's NEtMe, which leaves as a radical", "what_changes": "the radical R", "here": "OH"}], "method": {"slab": "The slab was cut from the bulk crystal, with 3 trilayers, of which the lowest is held. Water was split on it, at places that were sought with the learned potential PET-MAD and ranked in r²SCAN+rVV10. Its back has the same ending, which is held too. The cell has r²SCAN+rVV10's own lattice constants. Every OH bridges two Zr, whereas half of those on the like face of HfO₂ are terminal, so the two differ in their sites as well as their cation. For this record DFT relaxed all but the 45 held atoms of the slab's 162 (Zr₃₇C₉H₃₅N₃O₇₈), in a periodic cell of 11.97 by 12.18 Å at 114° (1.33 nm²) that is 30 Å high.", "dft": "Plane-wave PAW DFT in our DFT code, with a cutoff of 540 eV (around which the plane waves fade out), the Γ point alone, Gaussian smearing of 0.01 eV and a dipole correction. Each gas is one molecule in a box, at the same cutoff. Structures were converged on r²SCAN+rVV10's own forces, to 0.03 eV/Å unless a doubt says otherwise, by our optimiser, in which a learned potential only chooses the next point. Each energy is then a single point with a search for lower electronic states, magnetic ones included. The values in HSE06-D3(BJ), rev-vdW-DF2, RPBE and ωB97M-V are such single points on r²SCAN+rVV10's structures, and not those methods' own minima or saddles. RPBE has no dispersion term, so can put a state that dispersion binds, as it does a large adsorbed molecule, far too high.", "search": "Paths were searched with the potential PET-MAD (PET-MAD-S 1.6, learned from r²SCAN without spin), with D3(BJ) added. From 3 choices of reacting atoms it relaxed 262 poses with the bonds half made, tried to climb from 56 of them to saddles, and drove the bonds from 52 other starts, and found 11 paths, repeats included. 3 of the lowest paths were then tried in DFT. A path, or another reaction altogether, may exist.", "zero_point_terms": "They are harmonic, from the vibrations of 20 atoms at and around the reacting bonds, with all the others held. Each is for r²SCAN+rVV10's own states, and needn't suit a method whose value is between others.", "warnings": "The optimiser's points go through the program's interface for dynamics, which can warn of a trajectory's energy whenever the search jumps to an unrelated structure. A real change of electronic state at a given structure shows against its single point, and is then listed as a doubt."}, "known_errors": ["This sort of step hasn't been checked against measurements. Where 17 of our saddles' energies from the gas were set against experiments, mostly for small molecules on silicon and metals, r²SCAN+rVV10 was off by 0.38 eV on average (70% of their mean size), and too low in 16. On the same structures the error was 0.30 eV (55%) in rev-vdW-DF2, 0.28 eV (51%) in RPBE.", "In 97 random steps of this kind, searched with one potential, a second search with twice the tries found a path more than 0.1 eV lower, or one with no barrier, in 16, where barriers averaged 0.9 eV. Three slower ones hadn't ended, and neither search can find a mechanism that wasn't among its routes.", "On our structures, mostly of non-metals, VASP's single points repeated 133 of r²SCAN+rVV10's barriers to 0.008 eV on average (1% of their mean size), and 159 reaction energies to 0.012 eV (1%). A finer k-mesh moved such values by under 0.01 eV on average (under 1%), and by 0.17 eV at most.", "Energies are electronic ones, extrapolated to no smearing, with no zero-point, thermal or entropy terms and no spin–orbit coupling. They hold for this slab and coverage, and the slab's size wasn't varied for this case."], "doubts": ["Some of these results are doubtful; see the notes after them."], "reacting_bonds": {"where_the_product's_search_began": "at the grafted Zr", "bonds_to_form": ["Zr126–O163"], "bonds_to_break": ["Zr126–N141"]}, "outcome": "No path for this step was found, so the barrier is unknown. One search ended thus: “The path has a hump, at which no saddle was found.” The product is the lowest that a separate search with the potential found, relaxed by DFT.", "values": [{"quantity": "barrier", "definition": "No path was found.", "eV": null}, {"quantity": "reaction energy", "definition": "The energy of the products apart less that of the reactants apart. It's negative where the step releases energy.", "eV": {"r²SCAN+rVV10": -1.93, "HSE06-D3(BJ)": -1.76, "rev-vdW-DF2": -2.03, "RPBE": -3.08, "ωB97M-V": -1.77}, "agreement": "The slab's 4 methods with dispersion agree on the sign, and span 0.27 eV, or 14% of r²SCAN+rVV10's value. RPBE, without dispersion, has the same sign as r²SCAN+rVV10.", "zero_point_term_to_add_eV": {"r²SCAN+rVV10": 0.0}}], "states": {"about": "All of these are r²SCAN+rVV10's, unless a key names another method. An atom's number is its place in the cell, and a bonded neighbour is any atom within about 1.3 times the sum of the covalent radii, which at a saddle can be a mere contact. Stiff vibrations are the harmonic ones above 1300 cm⁻¹, of the atoms around the reacting bonds alone. Atoms' moments are Hirshfeld's. A slab's gap and edges are those of the whole thin slab at its k-points, surface states and underside included, so they aren't the material's own. Where a molecule has no bound empty level, its LUMO is a state of its box. The dipole is the whole cell's, and is positive where its positive end is on top.", "in_order": [{"state": "the surface before the step", "is": "a minimum", "lengths_Å": {"Zr126–N141": 2.18}, "bonded_neighbours_Å": {"Zr126": "O118 1.91, O108 2.24, N129 2.09, N141 2.18, N153 2.23", "N141": "C142 1.47, C140 1.47, Zr126 2.18, Zr102 2.55"}, "bader_charges_e": {"Zr126": 2.46, "N141": -1.26}, "gap_eV": {"r²SCAN+rVV10": 3.07, "HSE06-D3(BJ)": 4.06}, "band_edges_from_the_vacuum_eV": {"r²SCAN+rVV10": {"highest_filled": -4.89, "lowest_empty": -1.81}, "HSE06-D3(BJ)": {"highest_filled": -5.48, "lowest_empty": -1.42}}, "dipole_e_Å": 0.23}, {"state": "the arriving gas", "is": "a molecule of HO", "stiff_vibrations_per_cm": [3717], "bonded_neighbours_Å": {"O163": "H164 0.97"}, "bader_charges_e": {"O163": -0.56}, "moments_muB": {"molecule": 1.0, "O163": 0.96}, "homo_lumo_gap_eV": {"r²SCAN+rVV10": 2.34, "HSE06-D3(BJ)": 4.1}}, {"state": "the surface after the step", "is": "a minimum", "lengths_Å": {"Zr126–O163": 2.1}, "stiff_vibrations_per_cm": [3855], "bonded_neighbours_Å": {"Zr126": "O118 1.91, O163 2.10, O108 2.19, N129 2.08, N153 2.19", "O163": "H164 0.96, Zr126 2.10, Zr102 2.25"}, "bader_charges_e": {"Zr126": 2.5, "O163": -1.29}, "gap_eV": {"r²SCAN+rVV10": 3.25, "HSE06-D3(BJ)": 4.25}, "band_edges_from_the_vacuum_eV": {"r²SCAN+rVV10": {"highest_filled": -5.01, "lowest_empty": -1.76}, "HSE06-D3(BJ)": {"highest_filled": -5.61, "lowest_empty": -1.37}}, "dipole_e_Å": 0.27, "other_bonds_since_the_reactants": "Zr102–O163 formed"}, {"state": "the leaving gas", "is": "a molecule of C₃H₈N", "bonded_neighbours_Å": {"N141": "C142 1.43, C140 1.43"}, "bader_charges_e": {"N141": -0.79}, "moments_muB": {"molecule": 1.0, "N141": 0.73}, "homo_lumo_gap_eV": {"r²SCAN+rVV10": 3.26, "HSE06-D3(BJ)": 4.34}}]}, "structures": {"about": "Positions in Å of the reacting groups and the atoms that hold them, with the vacuum along +z. The slab is periodic in its plane, so two bonded atoms may be printed a cell apart. The minima and saddles are r²SCAN+rVV10's.", "the surface before the step": "Zr102 3.93 -4.15 14.55; O108 3.51 -2.07 15.12; O118 1.20 -2.16 16.38; Zr126 2.89 -2.18 17.26; N129 2.34 -2.16 19.28; C139 2.06 -5.39 18.12; C140 3.55 -5.28 17.84; N141 3.95 -4.08 17.10; C142 5.36 -3.80 17.43; H143 1.48 -5.31 17.21; H144 1.74 -4.59 18.80; H145 1.84 -6.35 18.59; H146 4.09 -5.30 18.80; H147 3.89 -6.18 17.29; H148 5.70 -2.90 16.91; H149 6.00 -4.63 17.11; H150 5.52 -3.68 18.51; N153 3.81 -0.16 17.19", "the surface after the step": "Zr102 3.94 -4.15 14.49; O108 3.50 -2.04 15.03; O118 1.26 -2.10 16.41; Zr126 3.01 -2.19 17.16; N129 2.76 -2.67 19.17; N153 3.84 -0.16 17.19; O163 4.13 -3.91 16.72; H164 4.09 -4.71 17.25"}, "notes_on_the_results": {"doubts": ["One of the potential's lowest adsorbed complexes reacted as DFT relaxed it, by this step or another, so there may be a way with no barrier, or a deeper well before the saddle."]}, "run_times": ["search for the lowest product with the learned potential PET-MAD and D3(BJ), 2 runs (164 to 175 atoms): 955 to 983 s each on 16 vCPUs (AMD EPYC).", "first guesses at the step's saddles with the learned potential PET-MAD and D3(BJ) (175 atoms): 649 s on 16 vCPUs (Intel Xeon).", "relaxations with a learned potential, and not DFT (162 atoms): 61 s on one shared H100.", "checks of the proposed structures with the learned potential PET-MAD and D3(BJ) (175 atoms): 76 s on 8 vCPUs (Intel Xeon).", "r²SCAN+rVV10 relaxation in our DFT code, with the learned potential PET-MAD choosing the steps, 16 runs (126 to 164 atoms): 37 to 964 s each on 16 vCPUs (AMD EPYC, Intel Xeon).", "r²SCAN+rVV10 single point in our DFT code, with a search for lower electronic states, 16 runs (126 to 164 atoms): 74 to 305 s each on 16 vCPUs (AMD EPYC, AMD EPYC 9755, Intel Xeon).", "r²SCAN+rVV10 relaxation of a molecule in our DFT code, with the learned potential PET-MAD choosing the steps (49 atoms): 73 s on 16 vCPUs (AMD EPYC).", "r²SCAN+rVV10 single point of a molecule in our DFT code, with a search for lower electronic states (49 atoms): 75 s on 16 vCPUs (AMD EPYC).", "search for the step's paths with the learned potential PET-MAD and D3(BJ) (164 atoms): 20,905 s on 16 vCPUs (AMD EPYC).", "r²SCAN+rVV10 relaxation of a molecule in our DFT code, with the learned potential PET-MAD choosing the steps, 2 runs (2 to 12 atoms): 30 to 85 s each on 8 vCPUs (AMD EPYC).", "r²SCAN+rVV10 single point of a molecule in our DFT code, with a search for lower electronic states, 2 runs (2 to 12 atoms): 20 to 52 s each on 8 vCPUs (AMD EPYC, AMD EPYC 9755).", "r²SCAN+rVV10 search for saddles and their ends in our DFT code, with the learned potential PET-MAD choosing the steps, 2 runs (164 atoms): 18,089 to 18,541 s each on 16 vCPUs (AMD EPYC, Intel Xeon).", "rev-vdW-DF2 single point of a molecule in our DFT code, with a search for lower electronic states, 2 runs (2 to 12 atoms): 20 to 40 s each on 8 vCPUs (AMD EPYC, Intel Xeon).", "RPBE single point of a molecule in our DFT code, with a search for lower electronic states, 2 runs (2 to 12 atoms): 9 to 40 s each on 8 vCPUs (AMD EPYC).", "HSE06-D3(BJ) single point of a molecule in our DFT code, with a search for lower electronic states, 2 runs (2 to 12 atoms): 11 to 51 s each on 8 vCPUs (AMD EPYC).", "ωB97M-V single point of a molecule in our DFT code, with a search for lower electronic states, 2 runs (2 to 12 atoms): 33 to 100 s each on 8 vCPUs (AMD EPYC).", "rev-vdW-DF2 single point in our DFT code, with a search for lower electronic states, 4 runs (152 to 162 atoms): 80 to 110 s each on 16 vCPUs (AMD EPYC, AMD EPYC 9755, Intel Xeon).", "RPBE single point in our DFT code, with a search for lower electronic states, 4 runs (152 to 162 atoms): 47 to 85 s each on 16 vCPUs (AMD EPYC, Intel Xeon, Intel Xeon Platinum 8488C).", "HSE06-D3(BJ) single point in our DFT code, with a search for lower electronic states (162 atoms): 25 s on one H200.", "ωB97M-V single point in our DFT code, with a search for lower electronic states (162 atoms): 40 s on one H200.", "HSE06-D3(BJ) single point in our DFT code, with a search for lower electronic states, 3 runs (152 to 162 atoms): 20 to 28 s each on one H100.", "ωB97M-V single point in our DFT code, with a search for lower electronic states, 3 runs (152 to 162 atoms): 42 to 56 s each on one H100.", "r²SCAN+rVV10 force constants by finite differences in our DFT code, 4 runs (152 to 162 atoms): 595 to 2,779 s each on 16 vCPUs (AMD EPYC, AMD EPYC 9755, Intel Xeon, Intel Xeon Platinum 8488C).", "r²SCAN+rVV10 force constants by finite differences in our DFT code, 2 runs (2 to 12 atoms): 64 to 724 s each on 8 vCPUs (AMD EPYC, AMD EPYC 9755)."]}